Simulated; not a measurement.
{"formula": "SrCaMgP2", "space_group": "Cmc2_1", "property": "spontaneous polarisation and its reversal", "method": {"name": "r²SCAN+rVV10, by the Berry phase along a path from a relaxed non-polar structure, at 0 K", "program": "The DFT code, with our own scripts for that structure, the path, the branch and the barrier", "known_error": "In our tests on 22 ferroelectric phases, the polarisation at 0 K was typically 28% from the one measured at finite temperature and usually too high, by half or more in all five with barriers under 5 meV per atom. At worst it was 6.6 times the measured one in SrBi₂Ta₂O₉ and 3.5 times in Sn₂P₂S₆, or 1.9 and 2.3 times other published values, which we took up only after seeing those misses. No measurement tests the barrier or the field."}, "notes": ["The polarisation is the change from the reference, a non-polar structure halfway to the reversed crystal, on the one branch that the Berry phase follows over 6 points of a path from there to the crystal, which are interpolated and not relaxed. It is the charge that this route carries, and one that moves other atoms, or turns whole molecules, can give another size or the opposite sign.", "The reference was relaxed with its symmetry held, and is given with its own axes, origin and order of sites.", "The shifts of the crystal's sites run from the reference to the crystal, and are measured from the mean of the P atoms.", "The reference is the top of the path. Another route could be easier.", "The ideal field comes from the path's steepest slope of the energy against the polarisation, with the whole crystal turning over at once. Real crystals switch at far lower fields, by moving the walls between domains, if they don't break down first.", "References were sought only in the crystal's primitive cell. An antipolar order that needs a larger cell wasn't tried, and could lie far lower, even below the crystal.", "The remaining notes are on the crystal's structure and ground state.", "The gap in r²SCAN+rVV10 is typically 20 to 30% too narrow, by our tests."], "caution": "Some of these results are doubtful; see the notes after them.", "values": {"spontaneous_polarisation_μC_per_cm2": 17.7, "switching_barrier_upper_bound_meV_per_atom": 62.5, "polar_well_depth_upper_bound_meV_per_atom": 62.5, "ideal_switching_field_upper_bound_MV_per_cm": 38.2, "its_components_along_the_axes_μC_per_cm2": {"c": 17.7}, "quanta_between_branches_μC_per_cm2": {"c": 45.3}, "shifts_along_the_polarisation_Å": {"Sr": -0.27, "Ca": 0.17, "Mg": 0.79, "P1": 0.13, "P2": -0.13}, "reference_band_gap_eV": 0.43, "reference_energy_above_the_crystal_meV_per_atom": 62.5, "reference_structure": {"space_group": "Cmcm", "cell": {"a": 4.377, "b": 16.653, "c": 6.646}, "sites": [["Sr", "4c", 0, 0.1954, 0.25], ["Ca", "4a", 0, 0, 0], ["Mg", "4c", 0, 0.4029, 0.25], ["P", "4c", 0, 0.5594, 0.25], ["P", "4c", 0, 0.8336, 0.25]]}}, "structure": {"cell": {"a": 4.263, "b": 16.576, "c": 6.967}, "sites": [["Sr", "4a", 0, 0.2002, 0], ["Ca", "4a", 0, 0.0303, 0.3127], ["Mg", "4a", 0, 0.4048, 0.1521], ["P", "4a", 0, 0.1683, 0.5574], ["P", "4a", 0, 0.4431, 0.5201]], "relaxed_in": "r²SCAN+rVV10", "starting_structure": "a calculated one from the Open Quantum Materials Database"}, "ground_state": {"method": "r²SCAN+rVV10", "program": "dft", "energy_above_hull_meV_per_atom": 0, "magnetic_order": "none"}, "notes_on_the_results": {"notes": ["The path has a gap at every point that was calculated.", "The search went on to far references, which take a large shear, or a shift of over 1.2 Å for some atom or 0.56 Å as a root mean square. Their paths' values are printed only for comparison, since a real crystal may well not switch by so long a route.", "A far one, in space group P2/m, lies 396 meV per atom above the crystal. It gives no firm polarisation, since it has no gap, or one under 0.15 eV, in r²SCAN+rVV10 (whose gaps are usually too narrow). Followed across the little gap that is left, its path gives a polarisation of 27.7 μC/cm² along −c and a barrier of at most 568 meV per atom, which are too unsure to be given as values.", "A far one, in space group Cmcm, lies 593 meV per atom above the crystal. It gives no polarisation, since it has no gap, or one under 0.15 eV, in r²SCAN+rVV10 (whose gaps are usually too narrow)."]}, "run_times": {"this_property": ["r²SCAN+rVV10 relaxation, 2 runs (10 atoms, 48 k-points): 16 s (7 steps) and 28 s (11 steps) on 4 vCPUs (AMD EPYC).", "r²SCAN+rVV10 relaxation, 6 runs (10 atoms): from 10 s (120 k-points, 2 steps) to 19 s (336 k-points, 5 steps) on 16 vCPUs (AMD EPYC), summing to 86 s.", "r²SCAN+rVV10 single point (10 atoms, 162 k-points): 15 s on 4 vCPUs (AMD EPYC).", "r²SCAN+rVV10 single point (10 atoms, 336 k-points): 8 s on 16 vCPUs (AMD EPYC).", "r²SCAN+rVV10 single point with band energies, 3 runs (10 atoms): from 9 s (135 k-points, bands at 115 k-points) to 17 s (80 k-points, bands at 249 k-points) on 16 vCPUs (AMD EPYC), summing to 35 s.", "r²SCAN+rVV10 single point with band energies (10 atoms, 135 k-points, bands at 8 k-points): 12 s on 4 vCPUs (AMD EPYC).", "r²SCAN+rVV10 single point with Berry-phase polarisation, 16 runs (10 atoms, 384 k-points): 11 to 30 s each on 16 vCPUs (AMD EPYC), summing to 5.5 min.", "The learned potential PET-OMat, screening of polarisation-switching paths (10 atoms, 2 paths): 12 s on 4 vCPUs (Intel Xeon).", "Together these used 2.1 vCPU-hours."]}}